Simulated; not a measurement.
{"formula": "Ti6MoCu", "space_group": "I4/mmm", "property": "relaxed structure and formation energy", "method": {"name": "r²SCAN", "program": "dft", "known_error": "On alloys and other crystals with few anions or none in our tests, it missed measured formation enthalpies by 0.05 eV per atom and volumes by 1.5% on average. Its competing phases and elements may have used any of our builds. Put on one zero, their energies agreed within 0.13 meV per atom in nine of ten, but about one magnetic run in fifty ended in another state."}, "notes": ["A learned potential took the relaxation's first steps, and DFT finished it. No distortion of lower symmetry was looked for, except any that an order of spins or orbitals brings, so the crystal may be unstable against one.", "The hull is built from a list of measured and predicted phases of these elements, in the same method. Most of those were relaxed by a learned potential and then loosely by DFT, which in a few left the potential's cell as it was.", "In our tests the cohesive energies of 22 transition metals missed by 0.4 eV per atom on average, and a compound carries its elements' errors in proportion.", "The states at the Fermi level are averaged over about 0.1 eV.", "A label such as Ti1 counts that element's sites, in the structure's order.", "The formation energy is relative to ω-Ti (lower in r²SCAN than its usual form), bcc Mo and fcc Cu.", "Our list of phases has no other structure of this formula, so none was compared.", "r²SCAN can give a metal moments that are too large, or that the real one lacks, and can choose the wrong order."], "structure": {"cell": {"a": 4.343, "c": 13.743}, "sites": [["Ti", "4e", 0, 0, 0.2446], ["Ti", "8g", 0, 0.5, 0.1138], ["Mo", "2a", 0, 0, 0], ["Cu", "2b", 0, 0, 0.5]], "relaxed_in": "r²SCAN", "before_relaxation": {"source": "a calculated one from the Alexandria database", "space_group": "I4/mmm", "cell": {"a": 4.339, "c": 13.784}, "sites": [["Ti", "4e", 0, 0, 0.245], ["Ti", "8g", 0, 0.5, 0.115], ["Mo", "2a", 0, 0, 0], ["Cu", "2b", 0, 0, 0.5]]}}, "values": {"formation_energy_eV_per_atom": -0.027, "energy_above_hull_meV_per_atom": 49, "cohesive_energy_eV_per_atom": 4.73, "band_gap_eV": 0.0, "states_at_fermi_level_per_eV_per_atom": 1.06, "unenhanced_sommerfeld_coefficient_mJ_per_K2_per_mol_of_atoms": 2.49, "density_g_per_cm3": 5.72, "volume_Å3_per_atom": 16.2, "magnetic_order": "antiferromagnetic", "kind_of_order_is_decided_in_this_method": true, "net_moment_μB_per_formula_unit": 0.0, "dimensions_of_bonding": 3, "is_polar": false, "nearest_neighbours_Å": {"Ti–Cu": 2.68, "Ti–Mo": 2.68, "Ti–Ti": 2.82}, "neighbours": {"Ti1": "12 Ti (4 at 2.82, 4 at 2.92 and 4 at 3.07 Å) and 1 Mo at 3.36 Å", "Ti2": "2 Mo at 2.68 Å, 2 Cu at 2.68 Å and 9 Ti at 2.82 to 3.13 Å", "Mo": "10 Ti (8 at 2.68 and 2 at 3.36 Å) and 4 Cu at 3.07 Å", "Cu": "8 Ti at 2.68 Å and 4 Mo at 3.07 Å"}, "lowest_mixture_of_other_formulas": [{"formula": "Ti2Cu", "space_group": "I4/mmm", "share_of_atoms": 0.375, "formation_energy_eV_per_atom": -0.117, "structure_is_from": "the Materials Project"}, {"formula": "Ti2Mo", "space_group": "C2/m", "share_of_atoms": 0.375, "formation_energy_eV_per_atom": -0.087, "structure_is_by_analogy": true}, {"formula": "Ti", "share_of_atoms": 0.25}], "energy_above_that_mixture_meV_per_atom": 49}, "run_times": {"relaxation_and_ground_state": ["The learned potential PET-MAD, first guess at the structure, which DFT may not use (8 atoms): 15 s on 4 vCPUs (AMD EPYC).", "r²SCAN single point, 14 runs: from 5 s (8 atoms, 256 k-points, light settings) to 61 s (8 atoms, 800 k-points, spin-polarised) on 4 vCPUs, summing to 5.0 min.", "r²SCAN single point, 2 runs (16 atoms, spin-polarised, light settings): 12 s (128 k-points) and 27 s (144 k-points) on 16 vCPUs.", "r²SCAN relaxation, 2 runs (8 atoms, 288 k-points): 11 s (5 steps) and 27 s (6 steps) on 4 vCPUs.", "r²SCAN relaxation (8 atoms, 288 k-points, spin-polarised, 5 steps): 11 s on 16 vCPUs (AMD EPYC).", "r²SCAN single point with band energies (8 atoms, 800 k-points, bands at 172 k-points, spin-polarised): 48 s on 16 vCPUs (Intel Xeon).", "Together these used 50 vCPU-minutes."]}}